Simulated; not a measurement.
{"formula": "Pd4CuSb", "space_group": "Cmmm", "property": "relaxed structure and formation energy", "method": {"name": "r²SCAN", "program": "dft", "known_error": "On alloys and other crystals with few anions or none in our tests, it missed measured formation enthalpies by 0.05 eV per atom and volumes by 1.5% on average. Its competing phases and elements may have used any of our builds. Put on one zero, their energies agreed within 0.13 meV per atom in nine of ten, but about one magnetic run in fifty ended in another state."}, "notes": ["DFT took every step of the relaxation. No distortion of lower symmetry was looked for, except any that an order of spins or orbitals brings, so the crystal may be unstable against one.", "The values with spin–orbit coupling rest on a further run, with no atom moved. All the others leave it out.", "The hull is built from a list of measured and predicted phases of these elements, in the same method. Most of those were relaxed by a learned potential and then loosely by DFT, which in a few left the potential's cell as it was.", "In our tests the cohesive energies of 22 transition metals missed by 0.4 eV per atom on average, and a compound carries its elements' errors in proportion.", "The states at the Fermi level are averaged over about 0.1 eV.", "A label such as Pd1 counts that element's sites, in the structure's order.", "The formation energy is relative to fcc Pd (ferromagnetic in r²SCAN, unlike the real metal; the moments lower that metal by about 10 meV per Pd atom), fcc Cu and rhombohedral Sb.", "Our list of phases has no other structure of this formula, so none was compared."], "values": {"formation_energy_eV_per_atom": -0.295, "energy_above_hull_meV_per_atom": 30, "cohesive_energy_eV_per_atom": 4.1, "band_gap_eV": 0.0, "states_at_fermi_level_per_eV_per_atom": 0.41, "unenhanced_sommerfeld_coefficient_mJ_per_K2_per_mol_of_atoms": 0.96, "density_g_per_cm3": 11.03, "volume_Å3_per_atom": 15.34, "magnetic_order": "none", "formation_energy_with_spin_orbit_eV_per_atom": -0.289, "band_gap_with_spin_orbit_eV": 0.0, "states_at_fermi_level_with_spin_orbit_per_eV_per_atom": 0.41, "dimensions_of_bonding": 3, "is_polar": false, "nearest_neighbours_Å": {"Pd–Cu": 2.65, "Pd–Sb": 2.65}, "neighbours": {"Pd1": "2 Sb at 2.65 Å, 2 Cu at 2.66 Å and 9 Pd at 2.83 to 3.09 Å", "Pd2": "2 Cu at 2.65 Å, 2 Sb at 2.66 Å and 9 Pd at 2.83 to 3.09 Å", "Cu": "8 Pd (4 at 2.65 and 4 at 2.66 Å) and 4 Sb at 3.06 Å", "Sb": "8 Pd (4 at 2.65 and 4 at 2.66 Å) and 4 Cu at 3.06 Å"}, "lowest_mixture_of_other_formulas": [{"formula": "Pd20Sb7", "space_group": "R-3", "share_of_atoms": 0.6, "formation_energy_eV_per_atom": -0.439, "structure_is_from": "the Materials Project"}, {"formula": "PdCu", "space_group": "Pm-3m", "share_of_atoms": 0.333, "formation_energy_eV_per_atom": -0.124, "structure_is_from": "the Materials Project"}, {"formula": "Pd5Sb", "space_group": "C2/m", "share_of_atoms": 0.067, "formation_energy_eV_per_atom": -0.315, "structure_is_by_analogy": true}], "energy_above_that_mixture_meV_per_atom": 30}, "structure": {"cell": {"a": 4.333, "b": 9.854, "c": 4.31}, "sites": [["Pd", "4i", 0, 0.3434, 0], ["Pd", "4j", 0, 0.1566, 0.5], ["Cu", "2a", 0, 0, 0], ["Sb", "2c", 0.5, 0, 0.5]], "relaxed_in": "r²SCAN", "before_relaxation": {"source": "a calculated one from the Alexandria database", "space_group": "Cmmm", "cell": {"a": 4.351, "b": 10.097, "c": 4.322}, "sites": [["Pd", "4i", 0, 0.3433, 0], ["Pd", "4j", 0, 0.1565, 0.5], ["Cu", "2a", 0, 0, 0], ["Sb", "2c", 0.5, 0, 0.5]]}}, "notes_on_the_results": {"notes": ["The relaxed crystal is itself among the listed phases, one from Alexandria.", "No lower state came from starting with parallel spins."]}, "run_times": {"relaxation_and_ground_state": ["The learned potential PET-MAD, first guess at the structure, which DFT may not use (6 atoms): 15 s on 4 vCPUs (AMD EPYC).", "r²SCAN single point, 10 runs (6 atoms): from 6 s (120 k-points, spin-polarised) to 20 s (420 k-points, spin-polarised, light settings) on 4 vCPUs, summing to 1.9 min.", "r²SCAN relaxation, 5 runs (6 atoms): from 10 s (400 k-points, 5 steps) to 33 s (900 k-points, 6 steps) on 4 vCPUs, summing to 2.0 min.", "r²SCAN single point with band energies (6 atoms, 504 k-points, bands at 370 k-points): 19 s on 4 vCPUs (Intel Xeon 6975P-C).", "r²SCAN single point with density of states (6 atoms, 256 k-points, 2,048-point k-mesh for the density of states): 33 s on 4 vCPUs (Intel Xeon Platinum 8124M).", "r²SCAN+SOC single point with density of states (6 atoms, 256 k-points, 2,048-point k-mesh for the density of states): 52 s on 4 vCPUs (Intel Xeon 6975P-C).", "Together these used 24 vCPU-minutes."]}}